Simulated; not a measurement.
{"formula": "Ca2NiN2", "space_group": "C2/m", "property": "electric field gradients and quadrupole couplings", "method": {"name": "r²SCAN", "program": "our DFT code", "known_error": "In our tests on 74 crystals, none a known magnet or with a U, 83 quadrupole couplings lay typically 10% from the measured ones, but small ones can be far off, and in four salts with nearly degenerate d orbitals Fe's Mössbauer splittings were mostly 1.6 to 3 times too large."}, "notes": ["The gradients are for atoms at rest. Vzz is the tensor's principal value of largest size. A coupling is the size of eQVzz/h, for the isotope's tabulated quadrupole moment Q (Stone, IAEA, INDC(NDS)-0833, 2021). A site's number counts its element's sites in the structure's order.", "The gradient at Ni is less sure than the known error says. In our repeats of gradients over 0.3 × 10²¹ V/m² that passed our other checks, our DFT code's and VASP's sizes differed by over a quarter at 17 of 48 sites of Ni and 12 of 44 of Ir, against 4% of all others.", "The gradients are those of the magnetic state, whose order, uneven filling of the orbitals or slight distortion can give a site a gradient or an asymmetry that the structure's symmetry forbids. Where it makes a site's atoms differ, the largest is given. An NQR line leaves out the hyperfine field of that order, which would split it."], "caution": "Some of these results are doubtful; see the notes after them.", "structure": {"cell": {"a": 10.711, "b": 4.919, "c": 6.774, "beta": 122.44}, "sites": [["Ca", "4i", 0.0448, 0, 0.2706], ["Ca", "4i", 0.3204, 0, 0.907], ["Ni", "4i", 0.3754, 0, 0.3728], ["N", "4i", 0.1872, 0, 0.1089], ["N", "4i", 0.4729, 0, 0.6933]], "relaxed_in": "r²SCAN", "starting_structure": "a calculated one from the Materials Project"}, "values": {"sites": {"Ca1": {"Vzz_1e21_V_per_m2": -4.4, "asymmetry": 0.53, "isotope": "43Ca", "quadrupole_coupling_size_MHz": 4.34, "highest_NQR_line_MHz": 0.903}, "Ca2": {"Vzz_1e21_V_per_m2": -5.32, "asymmetry": 0.77, "isotope": "43Ca", "quadrupole_coupling_size_MHz": 5.25, "highest_NQR_line_MHz": 1.05}, "Ni": {"Vzz_1e21_V_per_m2": -11.1, "asymmetry": 0.68, "isotope": "61Ni", "quadrupole_coupling_size_MHz": 43.3, "highest_NQR_line_MHz": 23.2}, "N1": {"Vzz_1e21_V_per_m2": 2.86, "asymmetry": 0.63, "Vzz_axis": "at 16° to its shortest bond (to Ni)", "isotope": "14N", "quadrupole_coupling_size_MHz": 1.41, "highest_NQR_line_MHz": 1.28}, "N2": {"Vzz_1e21_V_per_m2": -5.91, "asymmetry": 0.59, "Vzz_axis": "along b", "isotope": "14N", "quadrupole_coupling_size_MHz": 2.92, "highest_NQR_line_MHz": 2.62}}}, "ground_state": {"method": "r²SCAN", "program": "our DFT code", "energy_above_hull_meV_per_atom": 121, "magnetic_order": "antiferromagnetic"}, "notes_on_the_results": {"notes": ["By Löwdin's projections, N1's p orbital along the axis of Vzz holds 1.37 electrons, and the two across it 1.48 each on average; N2's p orbital along the axis of Vzz holds 1.61 electrons, and the two across it 1.34 each on average. These counts move charge from anions to cations, so they compare only between sites with like neighbours, and to about 0.03 electron. In our tests such counts followed large changes of a gradient, but not always those of about 10%.", "At Ca1, Ca2 and Ni, a coarser mesh of k-points may change the gradient by up to a quarter, or by 0.04 × 10²¹ V/m² where it is small.", "The remaining notes are on the crystal's structure and ground state.", "The crystal lies 121 meV per atom above another structure of this formula, a measured one (COD 7129000) in space group I4/mmm.", "Only some starts reach its moments, and DFT often gives such a metal moments that the real one lacks, so this one's may not be real.", "The ground state's bands, in r²SCAN, touch or overlap only slightly, and that functional can close a real gap."]}, "run_times": {"this_property": ["Our DFT code, r²SCAN single point with electric field gradients, 2 runs (10 atoms, spin-polarised): 4.5 min (1,350 k-points) and 5.5 min (2,640 k-points) on 16 vCPUs (Intel Xeon).", "Our DFT code, r²SCAN single point (10 atoms, 600 k-points, spin-polarised): 1.9 min on 16 vCPUs (Intel Xeon).", "Together these used 3.2 vCPU-hours."]}}